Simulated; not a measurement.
{"formula": "Sr3Pd4P4", "space_group": "Pmmm", "property": "electric field gradients and quadrupole couplings", "method": {"name": "r²SCAN", "program": "dft", "known_error": "In our tests on 74 crystals, 83 quadrupole couplings of various elements lay typically 10% from the measured ones, and within 25% four times in five, though small ones can be far off."}, "notes": ["The gradients are for atoms at rest. Vzz is the tensor's principal value of largest size. A coupling is the size of eQVzz/h, for the isotope's tabulated quadrupole moment Q (Stone, IAEA, INDC(NDS)-0833, 2021). A site's number counts its element's sites in the structure's order."], "caution": "Some of these results are doubtful; see the notes after them.", "structure": {"cell": {"a": 4.167, "b": 4.27, "c": 12.244}, "sites": [["Sr", "1a", 0, 0, 0], ["Sr", "2s", 0.5, 0, 0.2958], ["Pd", "1c", 0, 0, 0.5], ["Pd", "1h", 0.5, 0.5, 0.5], ["Pd", "2r", 0, 0.5, 0.1902], ["P", "2r", 0, 0.5, 0.3872], ["P", "2t", 0.5, 0.5, 0.0935]], "relaxed_in": "r²SCAN", "starting_structure": "a calculated one from the Open Quantum Materials Database"}, "values": {"sites": {"Sr1": {"Vzz_1e21_V_per_m2": 2.79, "asymmetry": 0.72, "Vzz_axis": "along a", "isotope": "87Sr", "quadrupole_coupling_size_MHz": 20.6, "highest_NQR_line_MHz": 3.28}, "Sr2": {"Vzz_1e21_V_per_m2": 1.45, "asymmetry": 0.27, "Vzz_axis": "along a", "isotope": "87Sr", "quadrupole_coupling_size_MHz": 10.7, "highest_NQR_line_MHz": 1.78}, "Pd1": {"Vzz_1e21_V_per_m2": null}, "Pd2": {"Vzz_1e21_V_per_m2": null}, "Pd3": {"Vzz_1e21_V_per_m2": null}, "P1": {"Vzz_1e21_V_per_m2": 2.33, "asymmetry": 0.15}, "P2": {"Vzz_1e21_V_per_m2": 7.89, "asymmetry": 0.39}}}, "ground_state": {"method": "r²SCAN", "program": "dft", "energy_above_hull_meV_per_atom": 0, "magnetic_order": "none"}, "notes_on_the_results": {"notes": ["In 10²¹ V/m², Vzz comes out as +6.58 (asymmetry 0.22) at Pd1, +5.54 (asymmetry 0.12) at Pd2 and +16.2 (asymmetry 0.16) at Pd3. That isn't given as a value, since it's what is left of large parts that cancel, on which our codes have disagreed.", "At P1 and P2, a coarser mesh of k-points may change the gradient by up to a quarter, or by 0.04 × 10²¹ V/m² where it is small."]}, "run_times": {"this_property": ["r²SCAN single point with electric field gradients (11 atoms, 864 k-points): 17 s on 16 vCPUs (AMD EPYC).", "r²SCAN single point with electric field gradients (11 atoms, 432 k-points): 25 s on 4 vCPUs (AMD EPYC).", "Together these used 6.2 vCPU-minutes."]}}